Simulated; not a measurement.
{"formula": "SbAsO3", "space_group": "P2_1/c", "property": "infrared spectrum", "method": {"name": "r²SCAN+rVV10, from the harmonic vibrations at Γ and the Born charges, with the response to a field in r²SCAN", "program": "dft", "known_error": "In our tests of r²SCAN on 200 measured infrared and Raman lines of 41 crystals, half of the frequencies were within 1.6% and nine in ten within 7%, soft ones worst, but no intensity was compared with a measurement."}, "notes": ["By symmetry, the optical modes are 15Ag + 15Bg, seen in Raman spectra alone; and 14Au + 13Bu, seen in infrared spectra alone.", "The lines are at their harmonic, transverse frequencies. Stability away from Γ wasn't calculated. Intensities are areas, averaged over directions and for a mole of the formula as it's written. A relative one has the largest as 100, and is null where symmetry forbids the line. Brackets give the direction of the field that is absorbed. Only the main shares of the kinetic energy are given. A line with no motion named may still stretch bonds.", "The values leave out spin–orbit coupling.", "The remaining notes are on the crystal's structure and ground state.", "The gap in r²SCAN+rVV10 is typically 20 to 30% too narrow, by our tests."], "values": {"infrared_active_lines": 27, "strongest_line_cm-1": 611, "its_intensity_km_per_mol": 916, "total_intensity_km_per_mol": 3993, "highest_polar_longitudinal_frequency_cm-1": 811, "lines": [{"frequency_cm-1": 37, "symmetry": "Ag", "relative_intensity": null, "raman_active": true, "kinetic_energy": "Sb 55%, As 25%, O 20%"}, {"frequency_cm-1": 41, "symmetry": "Ag", "relative_intensity": null, "raman_active": true, "kinetic_energy": "Sb 50%, As 30%, O 20%"}, {"frequency_cm-1": 50, "symmetry": "Au (∥ b)", "relative_intensity": 0, "raman_active": false, "kinetic_energy": "Sb 45%, As 30%, O 25%"}, {"frequency_cm-1": 54, "symmetry": "Bg", "relative_intensity": null, "raman_active": true, "kinetic_energy": "Sb 53%, As 28%, O 19%"}, {"frequency_cm-1": 68, "symmetry": "Au (∥ b)", "relative_intensity": 0, "raman_active": false, "kinetic_energy": "Sb 52%, As 34%"}, {"frequency_cm-1": 71, "symmetry": "Bg", "relative_intensity": null, "raman_active": true, "kinetic_energy": "Sb 46%, As 32%, O 22%"}, {"frequency_cm-1": 79, "symmetry": "Ag", "relative_intensity": null, "raman_active": true, "kinetic_energy": "Sb 70%, O 16%"}, {"frequency_cm-1": 80, "symmetry": "Bg", "relative_intensity": null, "raman_active": true, "kinetic_energy": "Sb 56%, As 31%"}, {"frequency_cm-1": 83, "symmetry": "Bu (⊥ b)", "relative_intensity": 1, "raman_active": false, "kinetic_energy": "Sb 74%, O 17%"}, {"frequency_cm-1": 130, "symmetry": "Bg", "relative_intensity": null, "raman_active": true, "kinetic_energy": "O 90%"}, {"frequency_cm-1": 138, "symmetry": "Au (∥ b)", "relative_intensity": 1, "raman_active": false, "kinetic_energy": "O 72%, Sb 21%"}, {"frequency_cm-1": 142, "symmetry": "Au (∥ b)", "relative_intensity": 3, "raman_active": false, "kinetic_energy": "O 69%, Sb 21%"}, {"frequency_cm-1": 150, "symmetry": "Bg", "relative_intensity": null, "raman_active": true, "kinetic_energy": "O 54%, Sb 37%"}, {"frequency_cm-1": 153, "symmetry": "Bu (⊥ b)", "relative_intensity": 0, "raman_active": false, "kinetic_energy": "O 49%, As 46%"}, {"frequency_cm-1": 154, "symmetry": "Ag", "relative_intensity": null, "raman_active": true, "kinetic_energy": "O 46%, As 40%"}, {"frequency_cm-1": 171, "symmetry": "Ag", "relative_intensity": null, "raman_active": true, "kinetic_energy": "O 74%, As 22%"}, {"frequency_cm-1": 179, "symmetry": "Au (∥ b)", "relative_intensity": 2, "raman_active": false, "kinetic_energy": "As 39%, Sb 31%, O 30%"}, {"frequency_cm-1": 181, "symmetry": "Bg", "relative_intensity": null, "raman_active": true, "kinetic_energy": "As 46%, Sb 31%, O 23%"}, {"frequency_cm-1": 183, "symmetry": "Bu (⊥ b)", "relative_intensity": 3, "raman_active": false, "kinetic_energy": "O 51%, As 27%, Sb 22%"}, {"frequency_cm-1": 194, "symmetry": "Au (∥ b)", "relative_intensity": 0, "raman_active": false, "kinetic_energy": "As 40%, Sb 38%, O 22%"}, {"frequency_cm-1": 200, "symmetry": "Bu (⊥ b)", "relative_intensity": 3, "raman_active": false, "kinetic_energy": "As 42%, Sb 33%, O 25%"}, {"frequency_cm-1": 201, "symmetry": "Bg", "relative_intensity": null, "raman_active": true, "kinetic_energy": "As 36%, Sb 34%, O 30%"}, {"frequency_cm-1": 201, "symmetry": "Ag", "relative_intensity": null, "raman_active": true, "kinetic_energy": "O 44%, Sb 32%, As 24%"}, {"frequency_cm-1": 205, "symmetry": "Bu (⊥ b)", "relative_intensity": 16, "raman_active": false, "kinetic_energy": "O 55%, Sb 25%, As 20%"}, {"frequency_cm-1": 211, "symmetry": "Ag", "relative_intensity": null, "raman_active": true, "kinetic_energy": "As 45%, Sb 34%, O 21%"}, {"frequency_cm-1": 271, "symmetry": "Ag", "relative_intensity": null, "raman_active": true, "kinetic_energy": "O 71%, As 24%"}, {"frequency_cm-1": 276, "symmetry": "Bu (⊥ b)", "relative_intensity": 3, "raman_active": false, "kinetic_energy": "O 77%, As 19%"}, {"frequency_cm-1": 294, "symmetry": "Bg", "relative_intensity": null, "raman_active": true, "kinetic_energy": "O 61%, As 31%"}, {"frequency_cm-1": 295, "symmetry": "Au (∥ b)", "relative_intensity": 3, "raman_active": false, "kinetic_energy": "O 50%, As 39%"}, {"frequency_cm-1": 320, "symmetry": "Bg", "relative_intensity": null, "raman_active": true, "kinetic_energy": "O 67%, As 27%"}, {"frequency_cm-1": 322, "symmetry": "Au (∥ b)", "relative_intensity": 3, "raman_active": false, "kinetic_energy": "O 76%, As 19%"}, {"frequency_cm-1": 339, "symmetry": "Ag", "relative_intensity": null, "raman_active": true, "kinetic_energy": "O 71%, As 18%"}, {"frequency_cm-1": 343, "symmetry": "Bu (⊥ b)", "relative_intensity": 0, "raman_active": false, "kinetic_energy": "O 70%, As 18%"}, {"frequency_cm-1": 403, "symmetry": "Au (∥ b)", "relative_intensity": 15, "raman_active": false, "kinetic_energy": "O 83%"}, {"frequency_cm-1": 416, "symmetry": "Ag", "relative_intensity": null, "raman_active": true, "kinetic_energy": "O 79%"}, {"frequency_cm-1": 419, "symmetry": "Bg", "relative_intensity": null, "raman_active": true, "kinetic_energy": "O 79%"}, {"frequency_cm-1": 421, "symmetry": "Bu (⊥ b)", "relative_intensity": 33, "raman_active": false, "kinetic_energy": "O 77%"}, {"frequency_cm-1": 434, "symmetry": "Bu (⊥ b)", "relative_intensity": 25, "raman_active": false, "kinetic_energy": "O 78%"}, {"frequency_cm-1": 437, "symmetry": "Ag", "relative_intensity": null, "raman_active": true, "kinetic_energy": "O 76%, As 16%"}, {"frequency_cm-1": 463, "symmetry": "Au (∥ b)", "relative_intensity": 8, "raman_active": false, "kinetic_energy": "O 73%, As 17%"}, {"frequency_cm-1": 473, "symmetry": "Bg", "relative_intensity": null, "raman_active": true, "kinetic_energy": "O 80%"}, {"frequency_cm-1": 517, "symmetry": "Bu (⊥ b)", "relative_intensity": 60, "raman_active": false, "kinetic_energy": "O 88%"}, {"frequency_cm-1": 518, "symmetry": "Ag", "relative_intensity": null, "raman_active": true, "kinetic_energy": "O 88%"}, {"frequency_cm-1": 527, "symmetry": "Bg", "relative_intensity": null, "raman_active": true, "kinetic_energy": "O 90%"}, {"frequency_cm-1": 534, "symmetry": "Au (∥ b)", "relative_intensity": 4, "raman_active": false, "kinetic_energy": "O 91%"}, {"frequency_cm-1": 611, "symmetry": "Bu (⊥ b)", "relative_intensity": 100, "raman_active": false, "kinetic_energy": "O 90%", "motion": "stretches As–O"}, {"frequency_cm-1": 612, "symmetry": "Au (∥ b)", "relative_intensity": 0, "raman_active": false, "kinetic_energy": "O 91%", "motion": "stretches As–O"}, {"frequency_cm-1": 615, "symmetry": "Ag", "relative_intensity": null, "raman_active": true, "kinetic_energy": "O 90%", "motion": "stretches As–O"}, {"frequency_cm-1": 617, "symmetry": "Bg", "relative_intensity": null, "raman_active": true, "kinetic_energy": "O 91%", "motion": "stretches As–O"}, {"frequency_cm-1": 629, "symmetry": "Ag", "relative_intensity": null, "raman_active": true, "kinetic_energy": "O 92%", "motion": "stretches As–O"}, {"frequency_cm-1": 632, "symmetry": "Bu (⊥ b)", "relative_intensity": 43, "raman_active": false, "kinetic_energy": "O 93%", "motion": "stretches As–O"}, {"frequency_cm-1": 702, "symmetry": "Au (∥ b)", "relative_intensity": 54, "raman_active": false, "kinetic_energy": "O 91%", "motion": "stretches As–O"}, {"frequency_cm-1": 720, "symmetry": "Bg", "relative_intensity": null, "raman_active": true, "kinetic_energy": "O 92%", "motion": "stretches As–O"}, {"frequency_cm-1": 736, "symmetry": "Au (∥ b)", "relative_intensity": 39, "raman_active": false, "kinetic_energy": "O 93%", "motion": "stretches As–O"}, {"frequency_cm-1": 762, "symmetry": "Ag", "relative_intensity": null, "raman_active": true, "kinetic_energy": "O 91%", "motion": "stretches As–O"}, {"frequency_cm-1": 770, "symmetry": "Bu (⊥ b)", "relative_intensity": 13, "raman_active": false, "kinetic_energy": "O 91%", "motion": "stretches As–O"}, {"frequency_cm-1": 807, "symmetry": "Bg", "relative_intensity": null, "raman_active": true, "kinetic_energy": "O 90%", "motion": "stretches As–O"}]}, "structure": {"cell": {"a": 4.553, "b": 13, "c": 6.735, "beta": 127.26}, "sites": [["Sb", "4e", 0.1846, 0.1444, 0.1772], ["As", "4e", 0.2801, 0.094, 0.7442], ["O", "4e", 0.0162, 0.5935, 0.6658], ["O", "4e", 0.1369, 0.2102, 0.5687], ["O", "4e", 0.3452, 0.6396, 0.4526]], "relaxed_in": "r²SCAN+rVV10", "starting_structure": "a measured one from the Crystallography Open Database"}, "ground_state": {"method": "r²SCAN+rVV10", "program": "dft", "energy_above_hull_meV_per_atom": 0, "magnetic_order": "none"}, "notes_on_the_results": {"notes": ["The Born charges, as means over directions and each element's atoms, are 3.59 for Sb, 2.86 for As and −2.15 for O."]}, "run_times": {"this_property": ["r²SCAN+rVV10 finite-difference Γ-point phonons with their ground state (20 atoms, 30 k-points): 1.7 min on 16 vCPUs (AMD EPYC).", "r²SCAN DFPT permittivity and Born charges with their ground state (20 atoms, 30 k-points, 30-point k-mesh for the density and further k-points of its own for the field's response): 19 s on 16 vCPUs (AMD EPYC).", "Together these used 32 vCPU-minutes."]}}